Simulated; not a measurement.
{"formula": "Sr4Hf3O10", "space_group": "I4/mmm", "property": "electronic permittivity and Born charges", "method": {"name": "HSE06 perturbation theory, with the ions held, on the structure from r²SCAN", "program": "dft", "known_error": "In our tests of HSE06 on 19 crystals without moments, the electronic permittivity was typically 2% from the measured one, and at worst 35% too low."}, "notes": ["The indices and the reflectance, at normal incidence, hold well below the gap and above the vibrations, and the polarisability is by Clausius and Mossotti's relation. A single permittivity is a mean over directions, and the single index and the reflectance follow from the mean electronic permittivity. The principal indices are listed lowest first, and the birefringence is their spread.", "Tensors have x along a and y in the plane of a and b, and a Born tensor is that of the atom at its site's listed position, with a row for each direction of the field. An element's sites are numbered in the structure's order.", "The structure's stability wasn't tested in HSE06.", "The values leave out spin–orbit coupling.", "The remaining notes are on the crystal's structure and ground state.", "The gap in r²SCAN is typically 20 to 30% too narrow, by our tests."], "caution": "The crystal's structure or ground state is in some doubt; see the notes after the results.", "structure": {"cell": {"a": 4.112, "c": 29.123}, "sites": [["Sr", "4e", 0, 0, 0.2957], ["Sr", "4e", 0, 0, 0.4303], ["Hf", "2a", 0, 0, 0], ["Hf", "4e", 0, 0, 0.1424], ["O", "4c", 0, 0.5, 0], ["O", "4e", 0, 0, 0.0708], ["O", "4e", 0, 0, 0.2132], ["O", "8g", 0, 0.5, 0.1409]], "relaxed_in": "r²SCAN", "starting_structure": "a calculated one from the Materials Cloud three-dimensional crystals database, as copied in the data set Massive Atomic Diversity"}, "values": {"electronic_permittivity": 3.74, "refractive_index": 1.94, "principal_refractive_indices": [1.933, 1.933, 1.939], "birefringence": 0.006, "reflectance_below_the_gap": 0.102, "electronic_polarisability_Å3_per_formula_unit": 28.1, "electronic_permittivity_tensor": [[3.74, 0, 0], [0, 3.74, 0], [0, 0, 3.76]], "born_charges_e": [{"site": "Sr1", "mean": 2.48, "tensor": [[2.33, 0, 0], [0, 2.33, 0], [0, 0, 2.8]]}, {"site": "Sr2", "mean": 2.55, "tensor": [[2.57, 0, 0], [0, 2.57, 0], [0, 0, 2.5]]}, {"site": "Hf1", "mean": 5.49, "tensor": [[5.54, 0, 0], [0, 5.54, 0], [0, 0, 5.4]]}, {"site": "Hf2", "mean": 5.42, "tensor": [[5.5, 0, 0], [0, 5.5, 0], [0, 0, 5.26]]}, {"site": "O1", "mean": -2.69, "tensor": [[-1.85, 0, 0], [0, -4.44, 0], [0, 0, -1.78]]}, {"site": "O2", "mean": -2.67, "tensor": [[-1.85, 0, 0], [0, -1.85, 0], [0, 0, -4.31]]}, {"site": "O3", "mean": -2.48, "tensor": [[-1.89, 0, 0], [0, -1.89, 0], [0, 0, -3.67]]}, {"site": "O4", "mean": -2.67, "tensor": [[-1.86, 0, 0], [0, -4.41, 0], [0, 0, -1.75]]}]}, "ground_state": {"method": "r²SCAN", "program": "dft", "energy_above_hull_meV_per_atom": 30, "magnetic_order": "none"}, "notes_on_the_results": {"notes": ["The remaining notes are on the crystal's structure and ground state.", "Another structure of this formula, one from the Materials Project in space group Cmce, lies 20 meV per atom below the crystal."]}, "run_times": {"this_property": ["HSE06 single point (17 atoms, 25 k-points): 29 s on 16 vCPUs (AMD EPYC).", "HSE06 DFPT permittivity and Born charges with their ground state (17 atoms, 25 k-points): 3.8 min on 16 vCPUs (AMD EPYC).", "Together these used 68 vCPU-minutes."]}}